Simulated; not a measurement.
{"conductor": "Cu (fcc)", "space_group": "Fm-3m (225)", "shape": "a free-standing (100) film", "atoms_in_the_bare_cut's_repeat": "Cu6", "cover_on_the_upper_face": "F", "nominal_thickness_nm_at_r²SCAN's_lattice": 1.07, "series": ["The (100) films of Cu (fcc), with F on the upper face", "Covers on the 1.07 nm (100) film of Cu (fcc)"], "about": "The ballistic conductance counts the channels that are open along the current, with the atoms at rest. It's the most that this perfect periodic structure could pass, with ideal contacts, and isn't a resistivity: a real line conducts far less once it's longer than a mean free path, and roughness can scatter its surface's states most.", "method": "Plane-wave PAW DFT in VASP, in r²SCAN, PBEsol and RPBE, at 450 eV, with the datasets F and Cu, about 13 Å of vacuum and no dipole correction. The structure is r²SCAN's, and in PBEsol and RPBE it's scaled evenly to that method's own bulk volume, without being relaxed again. The self-consistent run, which gives the work function, has a Gaussian smearing of 0.06 eV, and k-points that span 96 Å or more. In its fixed potential we took the bands and their slopes at 569 k-points in r²SCAN, on a mesh that is 2 times as fine near the Fermi level. Our own script then continued each level linearly across its cell of that mesh, found the chemical potential at 300 K, and averaged the number of open channels over the electrons' energies. The bulk's values are calculated likewise, along the same direction. The nominal thickness is that of a layer that holds the conductor's atoms at the bulk's mean volume for an atom. The adsorption energy is over the bare film and half of a molecule of F2, at 0 K and with no zero-point energy, so a negative one binds. 1 fΩ m² is 10⁻¹⁵ Ω m², and one quantum is 77.5 µS.", "structure_found_by": "It's a flat cut through the crystal. It keeps r²SCAN's bulk lattice along its plane, in the shortest repeat. PBEsol relaxed all its atoms, both as cut and from a shaken start with no symmetry. The shaken one ended no lower, to within 4 meV, so r²SCAN then relaxed the other. Longer repeats and other packings weren't searched, so it needn't be the lowest form, and a real film might reconstruct or break up. One F atom in each 2 of those repeats was then set on the upper face at 6 places in turn, and the whole film was shaken and relaxed in PBEsol. Those ended up to 0.00 eV apart, and r²SCAN relaxed the lowest, in any symmetry that it nearly had and that cost it no energy. Other coverages, other orders and starts beneath the face weren't tried. The cover has one atom in every 2 repeats of the bare film, or 7.8 per nm². It's perfectly ordered, so it changes the bands but scatters nothing. Its atoms lie 3.6 Å apart, in rows that are 3.6 Å apart and run at 45° to [011] and 0° to [001]. r²SCAN's relaxation has 0.1 eV of smearing, and k-points that span 40 Å or more. With those it also tried a start with parallel moments and one with mixed signs. No moment of 0.1 μB stayed that lowers the cell by 3 meV, so the final runs start with no spin.", "tests": "Our sums gave free electrons' exact conductance within 1% in one, two and three dimensions, but they can miscount at a node or a small gap, usually upwards, unless the mesh there is very fine. Several metals' bulk conductances are within about 1% of those that a second code, our DFT code, gave by another method, and CoSi's and CuAl2's within 3%. A finer mesh moved most tested bulks' by at most about 1%. In seven films, of Cu, Ru, Mo, NiAl, MoP, CoSi and NbAs, a cutoff of 600 eV, 5 Å more vacuum, denser k-points or a finer mesh for the bands moved r²SCAN's conductance by at most 1.1%, its excess energy by 0.4% and its work function by 0.03 eV (0.7%). ", "lab_check": "The conductance hasn't been checked against measurements. The work functions missed our check, on 24 clean faces of ten elements, in films of 1.5 nm or more, against Derry, Kern and Worth's recommended values (as arXiv:1902.07811 quotes them). On average r²SCAN's were 0.28 eV (5.9%) off, PBEsol's 0.20 eV (4.2%) and RPBE's 0.41 eV (8.7%), mostly too low, where our mark was 5%. Their changes between faces were 38 to 43% off, against a mark of 35%, though about 89% had the right sign.", "results": {"r²SCAN": {"ballistic_conductance_along": {"[011]": {"in_quanta_of_2e2_over_h_per_nm_of_width": 7.69, "per_area_of_the_cross_section_per_fOhm_m2": 0.556, "the_bulk's_per_fOhm_m2": 1.17, "over_the_bulk's": 0.473, "over_the_bare_film's": 0.488, "quanta_with_the_chemical_potential_shifted_by_eV": {"-0.2": 10.1, "-0.1": 8.43, "+0.1": 9.42, "+0.2": 12.5}, "conductivity_over_the_bulk's_if_all_states_had_one_lifetime": 0.379}, "[001]": {"in_quanta_of_2e2_over_h_per_nm_of_width": 7.82, "per_area_of_the_cross_section_per_fOhm_m2": 0.565, "the_bulk's_per_fOhm_m2": 1.11, "over_the_bulk's": 0.51, "over_the_bare_film's": 0.556, "quanta_with_the_chemical_potential_shifted_by_eV": {"-0.2": 9.7, "-0.1": 8.47, "+0.1": 8.98, "+0.2": 11.3}, "conductivity_over_the_bulk's_if_all_states_had_one_lifetime": 0.376}}, "density_of_states_at_the_chemical_potential_per_eV_and_atom_of_the_conductor": 0.203, "the_bulk's_density_of_states": 0.282, "mean_of_the_two_faces'_work_functions_eV": 5.58, "adsorption_energy_eV_per_atom": -3.21}, "PBEsol": {"lengths_scaled_by": 0.9966, "ballistic_conductance_along": {"[011]": {"in_quanta_of_2e2_over_h_per_nm_of_width": 7.74, "per_area_of_the_cross_section_per_fOhm_m2": 0.561, "the_bulk's_per_fOhm_m2": 1.18, "over_the_bulk's": 0.474, "over_the_bare_film's": 0.491, "quanta_with_the_chemical_potential_shifted_by_eV": {"-0.2": 10.4, "-0.1": 8.33, "+0.1": 9.62, "+0.2": 12.6}, "conductivity_over_the_bulk's_if_all_states_had_one_lifetime": 0.371}, "[001]": {"in_quanta_of_2e2_over_h_per_nm_of_width": 7.83, "per_area_of_the_cross_section_per_fOhm_m2": 0.568, "the_bulk's_per_fOhm_m2": 1.12, "over_the_bulk's": 0.508, "over_the_bare_film's": 0.556, "quanta_with_the_chemical_potential_shifted_by_eV": {"-0.2": 9.87, "-0.1": 8.36, "+0.1": 9.11, "+0.2": 11.4}, "conductivity_over_the_bulk's_if_all_states_had_one_lifetime": 0.367}}, "density_of_states_at_the_chemical_potential_per_eV_and_atom_of_the_conductor": 0.219, "the_bulk's_density_of_states": 0.295, "mean_of_the_two_faces'_work_functions_eV": 5.59, "adsorption_energy_eV_per_atom": -2.94}, "RPBE": {"lengths_scaled_by": 1.0272, "ballistic_conductance_along": {"[011]": {"in_quanta_of_2e2_over_h_per_nm_of_width": 7.92, "per_area_of_the_cross_section_per_fOhm_m2": 0.557, "the_bulk's_per_fOhm_m2": 1.12, "over_the_bulk's": 0.498, "over_the_bare_film's": 0.507, "quanta_with_the_chemical_potential_shifted_by_eV": {"-0.2": 9.78, "-0.1": 7.89, "+0.1": 10.5, "+0.2": 12.4}, "conductivity_over_the_bulk's_if_all_states_had_one_lifetime": 0.389}, "[001]": {"in_quanta_of_2e2_over_h_per_nm_of_width": 8.07, "per_area_of_the_cross_section_per_fOhm_m2": 0.568, "the_bulk's_per_fOhm_m2": 1.05, "over_the_bulk's": 0.54, "over_the_bare_film's": 0.578, "quanta_with_the_chemical_potential_shifted_by_eV": {"-0.2": 9.36, "-0.1": 8.09, "+0.1": 10.1, "+0.2": 11.6}, "conductivity_over_the_bulk's_if_all_states_had_one_lifetime": 0.39}}, "density_of_states_at_the_chemical_potential_per_eV_and_atom_of_the_conductor": 0.255, "the_bulk's_density_of_states": 0.309, "mean_of_the_two_faces'_work_functions_eV": 5.41, "adsorption_energy_eV_per_atom": -2.72}}, "agreement_on_the_conductance_per_area": {"[011]": {"range_across_methods_as_percent_of_their_mean": 1, "it_is": "below the bulk's in every method"}, "[001]": {"range_across_methods_as_percent_of_their_mean": 1, "it_is": "below the bulk's in every method"}}, "inside_the_film": {"about": "In r²SCAN. The shares of the conductance along [011] weigh each state by its projections on the atoms' spheres, which favour d orbitals.", "layers": 6, "spacings_of_the_top_layers_in_the_bulk_and_here_A": [[1.788, 1.773], [1.788, 1.804], [1.788, 1.795]], "the_cover": {"atoms_per_nm2": 7.8, "height_over_the_conductor's_highest_atom_A": 1.4, "bonds_within_1.25_times_its_shortest_A": {"Cu": [1.94, 1.94]}, "percent_of_the_conductance": 1.5}, "percent_of_the_conductance_by_layer_from_the_top": [["Cu2", 14.3], ["Cu2", 14.6], ["Cu2", 19.4], ["Cu2", 17.0], ["Cu2", 17.2], ["Cu2", 15.9]]}, "structure_in_r²SCAN": {"repeat_A": [[2.5284, 2.5284, 0.0], [-2.5284, 2.5284, 0.0]], "currents'_directions": {"[011]": [1.0, 0.0, 0.0], "[001]": [0.707, 0.707, 0.0]}, "atoms_A": [["Cu", 1.242, 1.254, 7.497], ["Cu", -0.03, -0.01, 9.236], ["Cu", 1.242, 1.248, 11.041], ["Cu", -0.032, -0.011, 12.835], ["Cu", 1.242, 1.238, 14.638], ["Cu", 0.014, 0.004, 16.412], ["Cu", 1.242, 3.784, 7.498], ["Cu", -0.015, 2.518, 9.236], ["Cu", 1.242, 3.789, 11.04], ["Cu", -0.013, 2.518, 12.835], ["Cu", 1.242, 3.797, 14.64], ["Cu", -0.059, 2.532, 16.412], ["F", 1.242, 2.206, 17.81]]}, "run_times": ["r²SCAN relaxation of a bulk crystal, in VASP (1 atoms): 18 s on 16 vCPUs (AMD EPYC).", "r²SCAN bands of a bulk crystal, in VASP (1 atoms): 175 s on 16 vCPUs (AMD EPYC).", "PBEsol relaxation of a bulk crystal, in VASP, 2 runs (1 atoms): 5 to 10 s each on 16 vCPUs (AMD EPYC).", "PBEsol bands of a bulk crystal, in VASP (1 atoms): 83 s on 16 vCPUs (AMD EPYC).", "RPBE relaxation of a bulk crystal, in VASP, 2 runs (1 atoms): 6 to 14 s each on 16 vCPUs (AMD EPYC).", "RPBE bands of a bulk crystal, in VASP (1 atoms): 78 s on 16 vCPUs (AMD EPYC).", "PBEsol relaxation of a film, in VASP, 9 runs (6 to 13 atoms): 62 to 2,942 s each on 16 vCPUs (AMD EPYC, Intel Xeon).", "r²SCAN relaxation of a film, in VASP, 2 runs (6 to 13 atoms): 300 to 1,636 s each on 16 vCPUs (Intel Xeon).", "r²SCAN single point of a film, in VASP, 5 runs (6 to 13 atoms): 128 to 766 s each on 16 vCPUs (AMD EPYC, Intel Xeon).", "r²SCAN bands of a film, in VASP, 2 runs (6 to 13 atoms): 941 to 3,773 s each on 16 vCPUs (AMD EPYC).", "r²SCAN single point of a bulk crystal, in VASP (1 atoms): 98 s on 16 vCPUs (AMD EPYC).", "PBEsol bands of a film, in VASP, 2 runs (6 to 13 atoms): 354 to 2,041 s each on 16 vCPUs (AMD EPYC).", "PBEsol single point of a bulk crystal, in VASP (1 atoms): 50 s on 16 vCPUs (AMD EPYC).", "RPBE bands of a film, in VASP, 2 runs (6 to 13 atoms): 503 to 1,899 s each on 16 vCPUs (AMD EPYC).", "RPBE single point of a bulk crystal, in VASP (1 atoms): 128 s on 16 vCPUs (AMD EPYC).", "r²SCAN relaxation of a molecule, in VASP, 2 runs (2 atoms): 22 to 31 s each on 16 vCPUs (AMD EPYC).", "r²SCAN single point of a molecule, in VASP (2 atoms): 42 s on 16 vCPUs (AMD EPYC).", "PBEsol single point of a film, in VASP (6 atoms): 151 s on 16 vCPUs (AMD EPYC).", "PBEsol relaxation of a molecule, in VASP, 2 runs (2 atoms): 6 to 47 s each on 16 vCPUs (AMD EPYC).", "PBEsol single point of a molecule, in VASP (2 atoms): 12 s on 16 vCPUs (AMD EPYC).", "RPBE single point of a film, in VASP (6 atoms): 118 s on 16 vCPUs (AMD EPYC).", "RPBE relaxation of a molecule, in VASP, 2 runs (2 atoms): 8 to 17 s each on 16 vCPUs (AMD EPYC).", "RPBE single point of a molecule, in VASP (2 atoms): 12 s on 16 vCPUs (AMD EPYC)."]}